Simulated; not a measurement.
{"formula": "Bi4O7", "space_group": "P-1", "property": "point defect", "of": {"defect": "Cl on O's site", "site": ["O", "2i", 0.1017, 0.6817, 0.535]}, "method": {"name": "r²SCAN supercell at one k-point, searched from several starting structures in PBEsol, relaxed in VASP, given its energies by single points in our DFT code, corrected for its size, and set against HSE06's band edges", "program": "VASP 6.6.1 for the supercells' structures, with our DFT code for their energies, our DFT code for the band edges and the permittivity, and pydefect 0.10.1 for the correction", "known_error": "Twenty donors' levels were 0.15 eV from measured ones on average, but the seven deeper than 0.1 eV were 0.4 off and the worst 1.4; formation energies were 0.5 eV off for Schottky and Frenkel pairs, nearly all in halides, and a like calculation of neutral oxygen vacancies was 0.8 eV off. All those tests but the oxygen vacancies' had VASP's energies for the supercells, and not our DFT code's. The cells weren't relaxed again in our DFT code, which would usually change the energies only slightly."}, "notes": ["Charges from +1 to −1 were calculated, in a supercell of 66 atoms whose images lie 10.2 Å apart. There, at one mean-value k-point, away from Γ, VASP relaxed eleven defect structures with PBEsol, and then, with r²SCAN, the best at each charge that the defect held. A relaxation stops, often at its first step in the second functional, once it is predicted to gain under 4 meV more in the first or 8 meV in the second, and that gain is counted. One that runs out of steps may have up to 50 meV left. The size correction (after Kumagai and Oba) uses a static permittivity of 22 to 46 by axis. Of three sites it is on the one that is lowest at a charge of +1, by 0.35 and 1.25 eV in PBEsol. Its other charges were started only there, and on another site its levels may differ. Of the seven sites that O has, only three were calculated.", "Only the nearest neighbours are listed, so longer bonds may be left out.", "The remaining notes are on the crystal's structure and ground state.", "The gap in r²SCAN is typically 20 to 30% too narrow, by our tests."], "caution": "Some of these results are doubtful; see the notes after them.", "values": {"host_band_gap_eV": 2.19, "stable_charges": [1, -1], "further_charges_may_be_stable": true, "transition_levels": [{"charges": "+1/-1", "above_valence_band_eV": 1.2, "below_conduction_band_eV": 0.99}], "formation_energy_with_fermi_level_at_valence_band_top_eV": {"+1": 0.72, "-1": 3.12}, "formation_energy_with_fermi_level_in_mid_gap_eV": 1.82, "growth_for_these_energies": {"chemical_potentials_from_elements_at_0_K_eV": {"Cl": -1.36, "O": -0.33}, "in_equilibrium_with": ["solid Bi₂O₃ from the Materials Project", "solid Bi₂₄O₃₁Cl₁₀ from the Materials Project"]}}, "structure": {"cell": {"a": 6.768, "b": 7.008, "c": 7.817, "alpha": 72.69, "beta": 88.8, "gamma": 76.67}, "sites": [["Bi", "1a", 0, 0, 0], ["Bi", "1b", 0, 0, 0.5], ["Bi", "2i", 0.2631, 0.4889, 0.3807], ["Bi", "2i", 0.2739, 0.5193, 0.875], ["Bi", "2i", 0.4837, 0.0065, 0.7586], ["O", "2i", 0.1113, 0.9113, 0.7733], ["O", "2i", 0.1017, 0.6817, 0.535], ["O", "2i", 0.1063, 0.6836, 0.1304], ["O", "2i", 0.2861, 0.0463, 0.4372], ["O", "2i", 0.2844, 0.068, 0.0234], ["O", "2i", 0.4758, 0.3759, 0.6907], ["O", "2i", 0.4739, 0.3387, 0.132]], "relaxed_in": "r²SCAN", "starting_structure": "a measured one from the Crystallography Open Database"}, "ground_state": {"method": "r²SCAN", "program": "our DFT code", "energy_above_hull_meV_per_atom": 0, "magnetic_order": "none"}, "notes_on_the_results": {"notes": ["Aligned by the mean electrostatic potential, HSE06's valence-band top lies 0.46 eV below r²SCAN's, and its conduction-band bottom 0.23 eV above r²SCAN's, whose gap is 1.49 eV with the supercell's settings. These values leave out spin–orbit coupling, which narrows the ground state's gap by 0.04 eV. Unless it is said below, a deep level stays put while those edges move, so its depth changes by that edge's shift.", "The formation energies and levels are from single points in our DFT code with r²SCAN, at the same k-point, on the structures that VASP relaxed: the perfect cell's and the defect's at charges of +1, 0 and −1. The elements' energies are our DFT code's too, as the chemical potentials are. The structures, the spins, the orbitals that decide which states count and the trapped electron's binding are VASP's. So are r²SCAN's own gap and band edges above.", "The level (+1/−1) is where those two charges cross, but the charge 0 may be stable between them, since the search for a trapped electron found only one that has at most a quarter of its orbital on any one atom, and whose depth this method can't give. Such a carrier can still be a small polaron that one atom shares with its neighbours. By r²SCAN or r²SCAN+rVV10, with the self-interaction taken out, most that we examined had over two thirds of their orbital on seven atoms. The charge of −1 may not be stable at all, since the state at a charge of 0 may lie lower.", "At a charge of +1, it has 4 Bi at 2.59 to 3.01 Å and 3 O at 2.97 to 3.10 Å, where O had 4 Bi at 2.11 to 2.96 Å and 3 O at 2.81 to 2.93 Å. At a charge of −1, it has 3 Bi at 2.60 to 3.03 Å and 3 O at 3.08 to 3.15 Å, where O had 3 Bi at 2.11 to 2.96 Å and 3 O at 2.81 to 2.99 Å, and lies 0.4 Å off the site.", "By these energies the crystal can't form from O₂ at 1000 K and 1 bar (−1.10 eV for O), so the growth that needs the least of that gas is taken, whether or not it is the best.", "These further numbers aren't settled. A state at a charge of 0 isn't counted, since a carrier might trap itself more deeply. If it is counted, then by r²SCAN's own states, at +1, 0 and −1, the metastable (+1/0) lies 0.69 eV below the conduction-band bottom. At a charge of 0 the search for a trapped electron found one that is bound by 0.81 eV, but only 21% of it lies on its leading atom. The distortion that traps the electron costs 0.77 eV, so that its light would peak at 0.61 eV."]}, "run_times": {"this_property": ["Our DFT code, r²SCAN single point, 5 runs: from 19 s (22 atoms, 36 k-points) to 60 s (66 atoms, 1 k-point, spin-polarised) on 4 vCPUs (Intel Xeon), summing to 2.7 min.", "Our DFT code, HSE06 single point with band energies (22 atoms, 36 k-points, bands at 5 k-points): 4.5 min on 16 vCPUs (AMD EPYC).", "Our DFT code, r²SCAN single point with band energies (22 atoms, 60 k-points, bands at 4 k-points): 7 s on 16 vCPUs (AMD EPYC).", "Our DFT code, r²SCAN DFPT Γ-point phonons, permittivity and Born charges with their ground state (22 atoms, 48 k-points, 48-point k-mesh for the density and further k-points of its own for the field's response): 3.1 min on 16 vCPUs (AMD EPYC).", "pydefect, finite-size charge corrections, 21 runs: 2 to 3 s each on 4 vCPUs (Intel Xeon), summing to 44 s.", "Its runs, timed or not, include those on the perfect crystal, and any on an element, but not those behind its hull of competing phases."]}}